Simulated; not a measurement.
{"formula": "TaRhSn", "space_group": "F-43m", "property": "effective masses", "method": {"name": "r²SCAN without spin–orbit coupling or phonons, as the bare bands' conductivity masses, averaged over each edge's carriers at 300 K", "program": "The DFT code and BoltzTraP2 26.3.1", "known_error": "We have no test on the edges of a gap that may lie between d levels, whose masses depend strongly on the functional."}, "notes": ["The distance to the next band is the least at one k-point, among the states within 0.1 eV of the edge.", "Spin–orbit coupling on its heavy atoms can change the masses markedly.", "Spin–orbit coupling splits a degenerate valence top, and in our tests on nine cubic crystals made the holes' density-of-states mass 1.8 times lighter.", "The remaining notes are on the crystal's structure and ground state.", "In an intermetallic compound, boride, carbide or silicide of a transition metal, the gap in r²SCAN can be too wide as well as too narrow.", "With spin–orbit coupling a gap in r²SCAN is usually too narrow, so it needn't be nearer the real one than the gap without."], "structure": {"cell": {"a": 6.155}, "sites": [["Ta", "4a", 0, 0, 0], ["Rh", "4c", 0.25, 0.25, 0.25], ["Sn", "4b", 0.5, 0.5, 0.5]], "relaxed_in": "r²SCAN", "starting_structure": "a calculated one from the Materials Project"}, "values": {"electron_mass_mₑ": 0.3, "electron_density_of_states_mass_mₑ": 0.73, "effective_density_of_conduction_states_at_300_K_per_cm3": 1.6e+19, "conduction_bottom_at": "X", "distance_to_the_next_conduction_band_eV": 0.22, "hole_mass_mₑ": 1.1, "hole_density_of_states_mass_mₑ": 3.3, "effective_density_of_valence_states_at_300_K_per_cm3": 1.5e+20, "valence_top_at": "Γ", "distance_to_the_next_valence_band_eV": 0.0}, "ground_state": {"method": "r²SCAN", "program": "dft", "energy_above_hull_meV_per_atom": 0, "magnetic_order": "none"}, "notes_on_the_results": {"notes": ["Three bands meet at the valence top."]}, "run_times": {"this_property": ["r²SCAN single point with band energies, 7 runs (3 atoms, 6×6×6 k-mesh): from 1 s (bands at 1 k-point) to 12 s (bands at 320 k-points) on 4 vCPUs, summing to 52 s.", "BoltzTraP2, band interpolation and Boltzmann transport (3 atoms, 5 bands, 690 irreducible k-points): 43 s on 4 vCPUs (AMD EPYC).", "Together these used 6.3 vCPU-minutes."]}}